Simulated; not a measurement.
{"formula": "Pd2HfSn", "space_group": "Fm-3m", "property": "Bader charges", "method": {"name": "r²SCAN, with Bader's analysis of the density", "program": "our DFT code", "known_error": "In our tests on over 100 crystals, our DFT code's and VASP's mean charges of an element differed by 0.01 e in the median, and by about 0.3 e at most, in perchlorates, where our DFT code's match a calculation with all the electrons."}, "notes": ["A Bader charge is not an oxidation state: in a salt it's usually smaller, and in an alloy it also counts how the atoms share the space.", "Our own script averages the atoms' charges, and gives any maximum of the density on a bond between two like atoms of a non-metal or metalloid to those atoms.", "Electrons between the atoms, as in an electride, count as an atom's unless the density has a maximum there.", "The values leave out spin–orbit coupling."], "structure": {"cell": {"a": 6.56}, "sites": [["Pd", "8c", 0.25, 0.25, 0.25], ["Hf", "4a", 0, 0, 0], ["Sn", "4b", 0.5, 0.5, 0.5]], "relaxed_in": "r²SCAN", "starting_structure": "a calculated one from the Materials Cloud three-dimensional crystals database, as copied in the data set Massive Atomic Diversity"}, "values": {"mean_charges_e": {"Pd": -0.95, "Hf": 1.74, "Sn": 0.16}, "mean_basin_volumes_Å3": {"Pd": 19.1, "Hf": 13.5, "Sn": 18.9}}, "ground_state": {"method": "r²SCAN", "program": "our DFT code", "energy_above_hull_meV_per_atom": 59, "magnetic_order": "none"}, "run_times": {"this_property": ["Our DFT code, r²SCAN single point with Bader charges (4 atoms, 14×14×14 k-mesh): 14 s on 4 vCPUs (AMD EPYC)."]}}